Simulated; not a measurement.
{"material": "amorphous Si₀.₅Y₀.₅O₁.₀₇N₀.₄₆ on GaN", "family": "amorphous insulators on GaN and silicon carbide", "design": {"channel": "GaN", "host": "Si", "guest": "Y", "share": 0.5, "nitrogen": 0.3}, "what": "one cell of amorphous Si₀.₅Y₀.₅O₁.₀₇N₀.₄₆", "formula": "Y22N20O47Si22", "method": "Quenched from the melt with the learned potential PET-MAD, which also gave the vibrations, and relaxed with its cell in r²SCAN (our DFT code). The gap with vibrations is from one snapshot, so its difference from the gap at rest is noisy. A gap is at Γ. It passes over one filled level for every 20 anions, and up to as many empty ones that are spread over fewer than ten atoms. The optical permittivity is from r²SCAN in VASP.", "check_against_measurements": {"summary": "Barriers for holes were compared with 18 photoemission values from three groups, mostly of simple oxides on GaN. A change of insulator within one group's values was 0.63 eV off, against 1.03 eV for predicting no change, but among the metal oxides alone it was hardly better than predicting no change. Barriers for electrons failed the same check (1.6 eV off, no better than no change), and oxynitrides, the interface's own dipole and the other properties are unchecked.", "properties": {"barrier for holes": {"bar": "missed, with an error in a change of 0.63 eV, where 0.5 was allowed and predicting no change gives 1.03", "least_change_taken_as_resolved": "0.65 eV"}}, "failed": {"barrier for electrons": "an error in a change of 1.63 eV, against a bar of 0.50 and 1.60 for predicting no change"}}, "known_limit": "Against 12 measured cases on GaN and SiC, ten of this method's conduction edges were within about 0.8 eV, as often high as low. MgO's was about 3 eV too low, and that of an oxide of Al and Ti 1.5 eV too high. So a change in the barrier for electrons between insulators was no better than predicting none.", "caveats": ["By our own rule, a cell is partly crystallised if its cations' strongest Bragg peak is over half a perfect crystal's. Glassy ones have 0.15 to 0.4 of it, and some lie between.", "The hybrid's gaps of these glasses can miss those of real films by about 2 eV either way. Silica's is 9.9 eV against a measured 8.9 (Afanas'ev and Stesmans, 2000), and MgO's barriers on GaN are 2.3 eV for holes and 0.1 for electrons, against a measured 1.2 and 2.8 (Supardan and colleagues, 2019)."], "quench_ps": 13.8, "partly_crystallised": false, "density_g_cm3": 4.09, "optical_permittivity_zz": 3.582, "gap_ev": {"r2scan": 3.525, "hse06": 4.415, "dielectric_dependent_pbe0": 5.394, "dielectric_dependent_pbe0_with_vibrations": 5.154}, "cations": {"Si": {"anions_around": 4.0, "median_bond_angstrom": 1.679}, "Y": {"anions_around": 7.0, "median_bond_angstrom": 2.39}}, "largest_force_left_ev_angstrom": 0.054, "structure_from_learned_potential": {"lattice_angstrom": [[11.368, 0.0, 0.0], [0.0, 11.368, 0.0], [0.0, 0.0, 11.368]], "sites_fractional": [["Y", 0.2246, 0.6459, 0.4214], ["O", 0.7222, 0.8569, 0.7747], ["O", 0.9337, 0.298, 0.7204], ["Y", 0.9259, 0.5077, 0.3008], ["Si", 0.9211, 0.1908, 0.8218], ["Y", 0.3413, 0.5466, 0.8913], ["O", 0.8527, 0.1787, 0.3404], ["Si", 0.012, 0.9598, 0.0587], ["Si", 0.6926, 0.4258, 0.4019], ["O", 0.7604, 0.1786, 0.1391], ["Si", 0.5867, 0.9023, 0.393], ["O", 0.0855, 0.9198, 0.9421], ["Y", 0.1202, 0.26, 0.108], ["Si", 0.8334, 0.2673, 0.2219], ["Si", 0.1008, 0.2839, 0.4275], ["Si", 0.5078, 0.2788, 0.5111], ["O", 0.3037, 0.1998, 0.0933], ["Y", 0.1002, 0.044, 0.3223], ["Si", 0.1146, 0.8297, 0.6039], ["O", 0.2456, 0.7116, 0.8391], ["O", 0.4323, 0.8803, 0.8207], ["O", 0.6517, 0.3055, 0.478], ["N", 0.6067, 0.5435, 0.3727], ["Y", 0.3656, 0.0247, 0.0665], ["O", 0.9469, 0.3354, 0.1728], ["O", 0.6383, 0.3751, 0.0003], ["Si", 0.2126, 0.2027, 0.8371], ["N", 0.4328, 0.9185, 0.403], ["O", 0.2449, 0.7814, 0.2983], ["N", 0.2679, 0.3415, 0.8618], ["O", 0.5361, 0.6103, 0.877], ["O", 0.0927, 0.5908, 0.2981], ["N", 0.4358, 0.4033, 0.4741], ["Y", 0.8708, 0.2715, 0.541], ["Y", 0.4469, 0.2804, 0.9997], ["Y", 0.5932, 0.1725, 0.253], ["O", 0.807, 0.2575, 0.8988], ["O", 0.4133, 0.6443, 0.4856], ["N", 0.9075, 0.9442, 0.362], ["O", 0.2474, 0.7784, 0.5943], ["Si", 0.1459, 0.0933, 0.592], ["O", 0.6163, 0.8398, 0.5197], ["O", 0.1486, 0.5338, 0.7323], ["N", 0.7427, 0.3792, 0.2691], ["Y", 0.5927, 0.4849, 0.1607], ["Y", 0.2283, 0.9043, 0.8161], ["O", 0.0536, 0.755, 0.719], ["O", 0.607, 0.6365, 0.6618], ["Y", 0.6846, 0.0142, 0.677], ["O", 0.8731, 0.956, 0.0225], ["Si", 0.3461, 0.8803, 0.2789], ["N", 0.6675, 0.0185, 0.3576], ["O", 0.0545, 0.0735, 0.1289], ["Si", 0.9185, 0.817, 0.4378], ["N", 0.8538, 0.0636, 0.7933], ["O", 0.0608, 0.7921, 0.475], ["Y", 0.3283, 0.3168, 0.3139], ["N", 0.8567, 0.48, 0.9249], ["O", 0.019, 0.8502, 0.1531], ["N", 0.5759, 0.079, 0.8328], ["O", 0.6037, 0.6757, 0.1063], ["N", 0.0485, 0.1649, 0.5077], ["N", 0.4537, 0.1679, 0.4226], ["Si", 0.3984, 0.0454, 0.4926], ["N", 0.3145, 0.0819, 0.862], ["N", 0.4442, 0.0014, 0.6304], ["O", 0.9119, 0.6215, 0.1246], ["O", 0.8213, 0.7283, 0.951], ["O", 0.8664, 0.7091, 0.353], ["Si", 0.5683, 0.537, 0.7566], ["Y", 0.8258, 0.8074, 0.1679], ["Si", 0.9003, 0.609, 0.9768], ["Y", 0.3171, 0.3631, 0.6482], ["N", 0.1491, 0.2285, 0.3001], ["O", 0.2033, 0.1896, 0.6869], ["Si", 0.5655, 0.8027, 0.16], ["Y", 0.6254, 0.7747, 0.9092], ["O", 0.2718, 0.9965, 0.2392], ["Si", 0.4469, 0.0295, 0.7825], ["O", 0.5321, 0.1143, 0.0806], ["Si", 0.1191, 0.6545, 0.8042], ["O", 0.4913, 0.3231, 0.2039], ["O", 0.4223, 0.4717, 0.0514], ["O", 0.9878, 0.3728, 0.424], ["Si", 0.3219, 0.5195, 0.148], ["Y", 0.9066, 0.8806, 0.8187], ["O", 0.216, 0.4248, 0.1496], ["Si", 0.8068, 0.0488, 0.3993], ["O", 0.7987, 0.0905, 0.5374], ["N", 0.4304, 0.8535, 0.1598], ["Y", 0.1132, 0.685, 0.1367], ["O", 0.4351, 0.4945, 0.7268], ["O", 0.4763, 0.2545, 0.6461], ["O", 0.2811, 0.6328, 0.0707], ["O", 0.8, 0.4809, 0.4813], ["Y", 0.7194, 0.6676, 0.5098], ["O", 0.8529, 0.7997, 0.562], ["O", 0.6253, 0.8008, 0.2936], ["O", 0.6678, 0.4348, 0.7811], ["Si", 0.7416, 0.3906, 0.9025], ["Y", 0.4464, 0.7913, 0.6111], ["Si", 0.4615, 0.5327, 0.407], ["N", 0.0433, 0.6217, 0.9275], ["N", 0.3702, 0.5353, 0.2862], ["O", 0.2065, 0.3627, 0.4855], ["Y", 0.7114, 0.0828, 0.9763], ["O", 0.2501, 0.0524, 0.4933], ["N", 0.1068, 0.9654, 0.661], ["N", 0.0628, 0.2095, 0.8895], ["O", 0.6547, 0.8853, 0.076], ["Y", 0.0384, 0.4145, 0.8424]]}, "structure_after_r2scan": {"lattice_angstrom": [[11.39, 0.056, 0.021], [0.056, 11.429, -0.212], [0.021, -0.212, 11.25]], "sites_fractional": [["Y", 0.2299, 0.6498, 0.4165], ["O", 0.7019, 0.883, 0.7834], ["O", 0.9297, 0.2974, 0.7189], ["Y", 0.9307, 0.5042, 0.2995], ["Si", 0.9177, 0.1937, 0.8217], ["Y", 0.3411, 0.543, 0.8961], ["O", 0.849, 0.1738, 0.3364], ["Si", 0.0031, 0.9587, 0.0563], ["Si", 0.6961, 0.4274, 0.4051], ["O", 0.7635, 0.1816, 0.132], ["Si", 0.5889, 0.896, 0.389], ["O", 0.066, 0.9113, 0.934], ["Y", 0.126, 0.2545, 0.1036], ["Si", 0.837, 0.2666, 0.2196], ["Si", 0.1021, 0.2787, 0.4246], ["Si", 0.5098, 0.2803, 0.5096], ["O", 0.3136, 0.1958, 0.0948], ["Y", 0.1019, 0.0366, 0.3113], ["Si", 0.1202, 0.8315, 0.6039], ["O", 0.2491, 0.7117, 0.8447], ["O", 0.4219, 0.8907, 0.8186], ["O", 0.653, 0.3071, 0.4745], ["N", 0.6081, 0.5433, 0.3828], ["Y", 0.3776, 0.0202, 0.062], ["O", 0.9522, 0.3323, 0.1743], ["O", 0.6376, 0.3795, 0.9995], ["Si", 0.2069, 0.2055, 0.8338], ["N", 0.4368, 0.9184, 0.3992], ["O", 0.2442, 0.7882, 0.3005], ["N", 0.263, 0.3431, 0.8613], ["O", 0.5291, 0.6071, 0.8826], ["O", 0.0913, 0.5961, 0.293], ["N", 0.4358, 0.401, 0.4722], ["Y", 0.8712, 0.2752, 0.5382], ["Y", 0.4576, 0.2708, 0.9969], ["Y", 0.6023, 0.1713, 0.2582], ["O", 0.8024, 0.2602, 0.8973], ["O", 0.4135, 0.643, 0.4956], ["N", 0.9109, 0.942, 0.376], ["O", 0.2537, 0.7851, 0.5941], ["Si", 0.1448, 0.0932, 0.5875], ["O", 0.6196, 0.8398, 0.5178], ["O", 0.1536, 0.533, 0.7282], ["N", 0.7495, 0.3809, 0.2711], ["Y", 0.5898, 0.482, 0.1652], ["Y", 0.2197, 0.904, 0.8195], ["O", 0.0641, 0.7568, 0.7194], ["O", 0.6111, 0.6432, 0.6763], ["Y", 0.6697, 0.0372, 0.6835], ["O", 0.8621, 0.9537, 0.0386], ["Si", 0.3487, 0.8798, 0.2741], ["N", 0.6776, 0.0023, 0.343], ["O", 0.0521, 0.0758, 0.1192], ["Si", 0.9199, 0.8184, 0.4534], ["N", 0.8497, 0.0664, 0.7945], ["O", 0.0612, 0.7846, 0.4791], ["Y", 0.3303, 0.3088, 0.3089], ["N", 0.8592, 0.4803, 0.9275], ["O", 0.0227, 0.8637, 0.1621], ["N", 0.5549, 0.1008, 0.8445], ["O", 0.6, 0.6618, 0.0989], ["N", 0.0469, 0.1637, 0.5039], ["N", 0.4589, 0.1644, 0.4218], ["Si", 0.4009, 0.0456, 0.4911], ["N", 0.3008, 0.0837, 0.8595], ["N", 0.4472, 0.0078, 0.6302], ["O", 0.9026, 0.6463, 0.1163], ["O", 0.8288, 0.7222, 0.9062], ["O", 0.8622, 0.7115, 0.3698], ["Si", 0.5663, 0.5367, 0.759], ["Y", 0.8225, 0.8318, 0.1954], ["Si", 0.9014, 0.6153, 0.968], ["Y", 0.3158, 0.3638, 0.647], ["N", 0.1521, 0.219, 0.2966], ["O", 0.2025, 0.1917, 0.6823], ["Si", 0.5646, 0.7891, 0.1542], ["Y", 0.6402, 0.7594, 0.9052], ["O", 0.2774, 0.9956, 0.232], ["Si", 0.4348, 0.0374, 0.7846], ["O", 0.5406, 0.1053, 0.0895], ["Si", 0.1246, 0.6543, 0.8044], ["O", 0.4992, 0.3178, 0.2055], ["O", 0.4188, 0.4623, 0.0544], ["O", 0.9907, 0.3709, 0.4211], ["Si", 0.3189, 0.5124, 0.1531], ["Y", 0.8972, 0.8788, 0.7882], ["O", 0.2191, 0.4147, 0.1626], ["Si", 0.8066, 0.0479, 0.4014], ["O", 0.7869, 0.0992, 0.5372], ["N", 0.431, 0.8454, 0.1533], ["Y", 0.1065, 0.6923, 0.134], ["O", 0.4362, 0.4935, 0.7231], ["O", 0.482, 0.2584, 0.6459], ["O", 0.2722, 0.6212, 0.0767], ["O", 0.802, 0.4817, 0.489], ["Y", 0.7208, 0.6675, 0.5178], ["O", 0.8592, 0.8084, 0.5839], ["O", 0.6214, 0.7883, 0.2904], ["O", 0.6694, 0.4381, 0.7809], ["Si", 0.7427, 0.3939, 0.9032], ["Y", 0.4499, 0.7984, 0.6183], ["Si", 0.4621, 0.5311, 0.413], ["N", 0.0473, 0.62, 0.9262], ["N", 0.3744, 0.538, 0.2892], ["O", 0.2075, 0.3566, 0.4839], ["Y", 0.7113, 0.0761, 0.9736], ["O", 0.2528, 0.0509, 0.4911], ["N", 0.1039, 0.9687, 0.6577], ["N", 0.0594, 0.2142, 0.8865], ["O", 0.6561, 0.8694, 0.0753], ["Y", 0.0406, 0.416, 0.8374]]}, "run_times": ["r²SCAN and HSE06 on the channel's crystal in our DFT code (4 atoms): 11 s on 16 vCPUs (Intel Xeon).", "melt, quench and vibrations of the glass with PET-MAD, 6 runs (111 atoms): 2,288 to 2,747 s each on 4 vCPUs (AMD EPYC).", "r²SCAN relaxation of the glass in our DFT code, 6 runs (111 atoms): 110 to 552 s each on 16 vCPUs (AMD EPYC, Intel Xeon).", "levels of the glass in our DFT code, once with HSE06 and twice with dielectric-dependent PBE0, 6 runs (111 atoms): 171 to 619 s each on 16 vCPUs (AMD EPYC, Intel Xeon).", "melt and quench of the insulator on the channel with PET-MAD, 10 runs (292 atoms): 843 to 2,122 s each on 16 vCPUs (AMD EPYC, Intel Xeon).", "r²SCAN relaxation of the stack in our DFT code, 10 runs (382 atoms): 373 to 959 s each on 16 vCPUs (AMD EPYC, Intel Xeon)."]}